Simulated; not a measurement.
{"formula": "ZrBeCd", "space_group": "Cmcm", "property": "Bader charges", "method": {"name": "r²SCAN, with Bader's analysis of the density", "program": "our DFT code", "known_error": "In our tests on over 100 crystals, our DFT code's and VASP's mean charges of an element differed by 0.01 e in the median, and by about 0.3 e at most, in perchlorates, where our DFT code's match a calculation with all the electrons."}, "notes": ["A Bader charge is not an oxidation state: in a salt it's usually smaller, and in an alloy it also counts how the atoms share the space.", "Our own script averages the atoms' charges, and gives any maximum of the density on a bond between two like atoms of a non-metal or metalloid to those atoms.", "Electrons between the atoms, as in an electride, count as an atom's unless the density has a maximum there."], "caution": "Some of these results are doubtful; see the notes after them.", "structure": {"cell": {"a": 3.797, "b": 15.697, "c": 3.506}, "sites": [["Zr", "4c", 0, 0.0837, 0.25], ["Be", "4c", 0, 0.4623, 0.25], ["Cd", "4c", 0, 0.2981, 0.25]], "relaxed_in": "r²SCAN", "starting_structure": "a calculated one from the Open Quantum Materials Database"}, "values": {"mean_charges_e": {"Zr": 1.21, "Be": null, "Cd": -0.6}, "mean_basin_volumes_Å3": {"Zr": 16.5, "Be": 8.8, "Cd": 24.1}, "electrons_outside_the_atoms_per_formula_unit": null}, "ground_state": {"method": "r²SCAN", "program": "our DFT code", "energy_above_hull_meV_per_atom": 7, "magnetic_order": "none"}, "notes_on_the_results": {"notes": ["The density has maxima away from the nuclei, whose 0.67 electrons per formula unit belong to no atom.", "Some are so faint that a small change of the density could remove them. Be has +0.07 e with them and about −0.61 without, so its charge is not settled.", "The basins leave out 5% of the cell, where the density is under 0.001 electrons per bohr³ or belongs to no atom."]}, "run_times": {"this_property": ["Our DFT code, r²SCAN single point with Bader charges (6 atoms, 880 k-points): 29 s on 4 vCPUs (Intel Xeon)."]}}